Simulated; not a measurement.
{"material": "amorphous Hf₂Y₂O₇ on GaN", "family": "amorphous insulators on GaN and silicon carbide", "design": {"channel": "GaN", "host": "Y", "guest": "Hf", "share": 0.5, "nitrogen": 0}, "what": "one periodic stack of amorphous Hf₂Y₂O₇ and GaN(0001), with two interfaces", "formula": "Ga120Hf18Y18H18N120O72", "method": "Quenched from the melt with the learned potential PET-MAD, and partly relaxed in r²SCAN with the channel's inner planes held. The barriers use this stack's line-up, HSE06 edges for the channel, and dielectric-dependent PBE0 edges for the vibrating glass. The channel is two mirrored halves, whose backs are capped with hydrogen and face each other across a gap.", "check_against_measurements": {"summary": "Barriers for holes were compared with 18 photoemission values from three groups, mostly of simple oxides on GaN. A change of insulator within one group's values was 0.63 eV off, against 1.03 eV for predicting no change, but among the metal oxides alone it was hardly better than predicting no change. Barriers for electrons failed the same check (1.6 eV off, no better than no change), and oxynitrides, the interface's own dipole and the other properties are unchecked.", "properties": {"barrier for holes": {"bar": "missed, with an error in a change of 0.63 eV, where 0.5 was allowed and predicting no change gives 1.03", "least_change_taken_as_resolved": "0.65 eV"}}, "failed": {"barrier for electrons": "an error in a change of 1.63 eV, against a bar of 0.50 and 1.60 for predicting no change"}}, "known_limit": "Against 12 measured cases on GaN and SiC, ten of this method's conduction edges were within about 0.8 eV, as often high as low. MgO's was about 3 eV too low, and that of an oxide of Al and Ti 1.5 eV too high. So a change in the barrier for electrons between insulators was no better than predicting none.", "caveats": ["By our own rule, a cell is partly crystallised if its cations' strongest Bragg peak is over half a perfect crystal's. Glassy ones have 0.15 to 0.4 of it, and some lie between.", "The hybrid's gaps of these glasses can miss those of real films by about 2 eV either way. Silica's is 9.9 eV against a measured 8.9 (Afanas'ev and Stesmans, 2000), and MgO's barriers on GaN are 2.3 eV for holes and 0.1 for electrons, against a measured 1.2 and 2.8 (Supardan and colleagues, 2019)."], "against_photoemission": "This very pair wasn't compared. In the check's HfO₂ on GaN, the barrier for holes is 0.31 eV above the median of 2 series of measurements (whose values span 1.3 eV). This design may miss by another amount.", "quench_ps": 13.8, "partly_crystallised": false, "strongest_bragg_peak_of_the_cations": 0.341, "barriers_ev": {"electrons": 1.742, "holes": 1.288}, "r2scan_gap_at_one_k_point_ev": 2.297, "largest_force_left_ev_angstrom": 0.095, "structure_from_learned_potential": {"lattice_angstrom": [[9.567, 5.524, 0.0], [-9.567, 5.524, 0.0], [0.0, 0.0, 44.808]], "sites_fractional": [["Ga", 0.9997, 0.4966, 0.6268], ["Ga", 0.1656, 0.829, 0.6259], ["Ga", 0.996, 0.994, 0.6247], ["Ga", 0.1715, 0.338, 0.6274], ["Ga", 0.3336, 0.6666, 0.6286], ["Ga", 0.3273, 0.1658, 0.6254], ["Ga", 0.5014, 0.5066, 0.6253], ["Ga", 0.6698, 0.8362, 0.6277], ["Ga", 0.5092, 0.9998, 0.6247], ["Ga", 0.6473, 0.3247, 0.6255], ["Ga", 0.8258, 0.6526, 0.6258], ["Ga", 0.8354, 0.1673, 0.6264], ["N", 0.167, 0.6639, 0.6126], ["N", 0.3361, 0.9991, 0.6131], ["N", 0.1611, 0.1653, 0.6118], ["N", 0.3332, 0.5033, 0.6119], ["N", 0.5, 0.8291, 0.6122], ["N", 0.4895, 0.3347, 0.6104], ["N", 0.6698, 0.6705, 0.6119], ["N", 0.8316, 0.9994, 0.6116], ["N", 0.6694, 0.169, 0.6115], ["N", 0.827, 0.4877, 0.612], ["N", 0.9966, 0.8253, 0.6121], ["N", 0.0026, 0.3323, 0.6123], ["Ga", 0.1672, 0.666, 0.5687], ["Ga", 0.3339, 1.0, 0.5686], ["Ga", 0.166, 0.1673, 0.5683], ["Ga", 0.3329, 0.5004, 0.5685], ["Ga", 0.4998, 0.8318, 0.5686], ["Ga", 0.4988, 0.3338, 0.5675], ["Ga", 0.6674, 0.6678, 0.5683], ["Ga", 0.8325, 0.9998, 0.5682], ["Ga", 0.6678, 0.1676, 0.5681], ["Ga", 0.8328, 0.498, 0.5684], ["Ga", 0.9994, 0.832, 0.5683], ["Ga", 0.0005, 0.3331, 0.5687], ["N", 0.0, 0.5, 0.5539], ["N", 0.1667, 0.8333, 0.5539], ["N", 0.0, 0.0, 0.5539], ["N", 0.1667, 0.3333, 0.5539], ["N", 0.3333, 0.6667, 0.5539], ["N", 0.3333, 0.1667, 0.5539], ["N", 0.5, 0.5, 0.5539], ["N", 0.6667, 0.8333, 0.5539], ["N", 0.5, 0.0, 0.5539], ["N", 0.6667, 0.3333, 0.5539], ["N", 0.8333, 0.6667, 0.5539], ["N", 0.8333, 0.1667, 0.5539], ["Ga", 0.0, 0.5, 0.5102], ["Ga", 0.1667, 0.8333, 0.5102], ["Ga", 0.0, 0.0, 0.5102], ["Ga", 0.1667, 0.3333, 0.5102], ["Ga", 0.3333, 0.6667, 0.5102], ["Ga", 0.3333, 0.1667, 0.5102], ["Ga", 0.5, 0.5, 0.5102], ["Ga", 0.6667, 0.8333, 0.5102], ["Ga", 0.5, 0.0, 0.5102], ["Ga", 0.6667, 0.3333, 0.5102], ["Ga", 0.8333, 0.6667, 0.5102], ["Ga", 0.8333, 0.1667, 0.5102], ["N", 0.1667, 0.6667, 0.496], ["N", 0.3333, 1.0, 0.496], ["N", 0.1667, 0.1667, 0.496], ["N", 0.3333, 0.5, 0.496], ["N", 0.5, 0.8333, 0.496], ["N", 0.5, 0.3333, 0.496], ["N", 0.6667, 0.6667, 0.496], ["N", 0.8333, 1.0, 0.496], ["N", 0.6667, 0.1667, 0.496], ["N", 0.8333, 0.5, 0.496], ["N", 0.0, 0.8333, 0.496], ["N", 1.0, 0.3333, 0.496], ["Ga", 0.1667, 0.6667, 0.4523], ["Ga", 0.3333, 1.0, 0.4523], ["Ga", 0.1667, 0.1667, 0.4523], ["Ga", 0.3333, 0.5, 0.4523], ["Ga", 0.5, 0.8333, 0.4523], ["Ga", 0.5, 0.3333, 0.4523], ["Ga", 0.6667, 0.6667, 0.4523], ["Ga", 0.8333, 1.0, 0.4523], ["Ga", 0.6667, 0.1667, 0.4523], ["Ga", 0.8333, 0.5, 0.4523], ["Ga", 0.0, 0.8333, 0.4523], ["Ga", 1.0, 0.3333, 0.4523], ["N", 0.0, 0.5, 0.438], ["N", 0.1667, 0.8333, 0.438], ["N", 0.0, 0.0, 0.438], ["N", 0.1667, 0.3333, 0.438], ["N", 0.3333, 0.6667, 0.438], ["N", 0.3333, 0.1667, 0.438], ["N", 0.5, 0.5, 0.438], ["N", 0.6667, 0.8333, 0.438], ["N", 0.5, 0.0, 0.438], ["N", 0.6667, 0.3333, 0.438], ["N", 0.8333, 0.6667, 0.438], ["N", 0.8333, 0.1667, 0.438], ["Ga", 0.0, 0.5, 0.3943], ["Ga", 0.1667, 0.8333, 0.3943], ["Ga", 0.0, 0.0, 0.3943], ["Ga", 0.1667, 0.3333, 0.3943], ["Ga", 0.3333, 0.6667, 0.3943], ["Ga", 0.3333, 0.1667, 0.3943], ["Ga", 0.5, 0.5, 0.3943], ["Ga", 0.6667, 0.8333, 0.3943], ["Ga", 0.5, 0.0, 0.3943], ["Ga", 0.6667, 0.3333, 0.3943], ["Ga", 0.8333, 0.6667, 0.3943], ["Ga", 0.8333, 0.1667, 0.3943], ["N", 0.1667, 0.6667, 0.38], ["N", 0.3333, 1.0, 0.38], ["N", 0.1667, 0.1667, 0.38], ["N", 0.3333, 0.5, 0.38], ["N", 0.5, 0.8333, 0.38], ["N", 0.5, 0.3333, 0.38], ["N", 0.6667, 0.6667, 0.38], ["N", 0.8333, 1.0, 0.38], ["N", 0.6667, 0.1667, 0.38], ["N", 0.8333, 0.5, 0.38], ["N", 0.0, 0.8333, 0.38], ["N", 1.0, 0.3333, 0.38], ["H", 0.3333, 1.0, 0.3573], ["H", 0.1667, 0.1667, 0.3573], ["H", 0.3333, 0.5, 0.3573], ["H", 0.5, 0.8333, 0.3573], ["H", 0.6667, 0.6667, 0.3573], ["H", 0.6667, 0.1667, 0.3573], ["H", 0.8333, 0.5, 0.3573], ["H", 0.0, 0.8333, 0.3573], ["H", 1.0, 0.3333, 0.3573], ["Ga", 0.0035, 0.5091, 0.0027], ["Ga", 0.1609, 0.8393, 0.0004], ["Ga", 0.9986, 0.0008, 0.0002], ["Ga", 0.1646, 0.3363, 0.9996], ["Ga", 0.3343, 0.6666, 0.002], ["Ga", 0.3278, 0.1664, 0.9989], ["Ga", 0.4968, 0.5008, 0.999], ["Ga", 0.6646, 0.837, 0.0003], ["Ga", 0.4912, 0.9937, 0.9993], ["Ga", 0.665, 0.3343, 0.9999], ["Ga", 0.8291, 0.6662, 0.9999], ["Ga", 0.8334, 0.1772, 0.0008], ["N", 0.1709, 0.6769, 0.0151], ["N", 0.3292, 0.0031, 0.0145], ["N", 0.1632, 0.1673, 0.014], ["N", 0.3318, 0.4985, 0.015], ["N", 0.5004, 0.835, 0.0153], ["N", 0.4965, 0.3334, 0.0133], ["N", 0.6621, 0.6688, 0.0139], ["N", 0.8328, 0.0063, 0.0131], ["N", 0.661, 0.1648, 0.0135], ["N", 0.8307, 0.5003, 0.015], ["N", 0.9927, 0.8334, 0.0148], ["N", 0.0006, 0.3385, 0.015], ["Ga", 0.1679, 0.6687, 0.0584], ["Ga", 0.333, 0.0006, 0.0578], ["Ga", 0.1667, 0.1669, 0.0577], ["Ga", 0.3335, 0.4995, 0.0581], ["Ga", 0.5004, 0.834, 0.0583], ["Ga", 0.4993, 0.3333, 0.0573], ["Ga", 0.6657, 0.6667, 0.0576], ["Ga", 0.8334, 0.0008, 0.0576], ["Ga", 0.6655, 0.1662, 0.0575], ["Ga", 0.8326, 0.4999, 0.0582], ["Ga", 0.9991, 0.8331, 0.0581], ["Ga", 0.0007, 0.3338, 0.0583], ["N", 0.0, 0.5, 0.0722], ["N", 0.1667, 0.8333, 0.0722], ["N", 0.0, 0.0, 0.0722], ["N", 0.1667, 0.3333, 0.0722], ["N", 0.3333, 0.6667, 0.0722], ["N", 0.3333, 0.1667, 0.0722], ["N", 0.5, 0.5, 0.0722], ["N", 0.6667, 0.8333, 0.0722], ["N", 0.5, 0.0, 0.0722], ["N", 0.6667, 0.3333, 0.0722], ["N", 0.8333, 0.6667, 0.0722], ["N", 0.8333, 0.1667, 0.0722], ["Ga", 0.0, 0.5, 0.1159], ["Ga", 0.1667, 0.8333, 0.1159], ["Ga", 0.0, 0.0, 0.1159], ["Ga", 0.1667, 0.3333, 0.1159], ["Ga", 0.3333, 0.6667, 0.1159], ["Ga", 0.3333, 0.1667, 0.1159], ["Ga", 0.5, 0.5, 0.1159], ["Ga", 0.6667, 0.8333, 0.1159], ["Ga", 0.5, 0.0, 0.1159], ["Ga", 0.6667, 0.3333, 0.1159], ["Ga", 0.8333, 0.6667, 0.1159], ["Ga", 0.8333, 0.1667, 0.1159], ["N", 0.1667, 0.6667, 0.1302], ["N", 0.3333, 1.0, 0.1302], ["N", 0.1667, 0.1667, 0.1302], ["N", 0.3333, 0.5, 0.1302], ["N", 0.5, 0.8333, 0.1302], ["N", 0.5, 0.3333, 0.1302], ["N", 0.6667, 0.6667, 0.1302], ["N", 0.8333, 1.0, 0.1302], ["N", 0.6667, 0.1667, 0.1302], ["N", 0.8333, 0.5, 0.1302], ["N", 0.0, 0.8333, 0.1302], ["N", 1.0, 0.3333, 0.1302], ["Ga", 0.1667, 0.6667, 0.1739], ["Ga", 0.3333, 1.0, 0.1739], ["Ga", 0.1667, 0.1667, 0.1739], ["Ga", 0.3333, 0.5, 0.1739], ["Ga", 0.5, 0.8333, 0.1739], ["Ga", 0.5, 0.3333, 0.1739], ["Ga", 0.6667, 0.6667, 0.1739], ["Ga", 0.8333, 1.0, 0.1739], ["Ga", 0.6667, 0.1667, 0.1739], ["Ga", 0.8333, 0.5, 0.1739], ["Ga", 0.0, 0.8333, 0.1739], ["Ga", 1.0, 0.3333, 0.1739], ["N", 0.0, 0.5, 0.1882], ["N", 0.1667, 0.8333, 0.1882], ["N", 0.0, 0.0, 0.1882], ["N", 0.1667, 0.3333, 0.1882], ["N", 0.3333, 0.6667, 0.1882], ["N", 0.3333, 0.1667, 0.1882], ["N", 0.5, 0.5, 0.1882], ["N", 0.6667, 0.8333, 0.1882], ["N", 0.5, 0.0, 0.1882], ["N", 0.6667, 0.3333, 0.1882], ["N", 0.8333, 0.6667, 0.1882], ["N", 0.8333, 0.1667, 0.1882], ["Ga", 0.0, 0.5, 0.2318], ["Ga", 0.1667, 0.8333, 0.2318], ["Ga", 0.0, 0.0, 0.2318], ["Ga", 0.1667, 0.3333, 0.2318], ["Ga", 0.3333, 0.6667, 0.2318], ["Ga", 0.3333, 0.1667, 0.2318], ["Ga", 0.5, 0.5, 0.2318], ["Ga", 0.6667, 0.8333, 0.2318], ["Ga", 0.5, 0.0, 0.2318], ["Ga", 0.6667, 0.3333, 0.2318], ["Ga", 0.8333, 0.6667, 0.2318], ["Ga", 0.8333, 0.1667, 0.2318], ["N", 0.1667, 0.6667, 0.2461], ["N", 0.3333, 1.0, 0.2461], ["N", 0.1667, 0.1667, 0.2461], ["N", 0.3333, 0.5, 0.2461], ["N", 0.5, 0.8333, 0.2461], ["N", 0.5, 0.3333, 0.2461], ["N", 0.6667, 0.6667, 0.2461], ["N", 0.8333, 1.0, 0.2461], ["N", 0.6667, 0.1667, 0.2461], ["N", 0.8333, 0.5, 0.2461], ["N", 0.0, 0.8333, 0.2461], ["N", 1.0, 0.3333, 0.2461], ["H", 0.3333, 1.0, 0.2689], ["H", 0.1667, 0.1667, 0.2689], ["H", 0.3333, 0.5, 0.2689], ["H", 0.5, 0.8333, 0.2689], ["H", 0.6667, 0.6667, 0.2689], ["H", 0.6667, 0.1667, 0.2689], ["H", 0.8333, 0.5, 0.2689], ["H", 0.0, 0.8333, 0.2689], ["H", 1.0, 0.3333, 0.2689], ["O", 0.2875, 0.9581, 0.9086], ["Y", 0.4093, 0.3426, 0.6923], ["O", 0.4936, 0.4912, 0.9567], ["O", 0.8373, 0.1606, 0.8444], ["O", 0.351, 0.4815, 0.903], ["O", 0.2744, 0.1594, 0.79], ["O", 0.6619, 0.3295, 0.9583], ["Y", 0.0183, 0.6631, 0.7584], ["Hf", 0.7709, 0.5416, 0.8136], ["O", 0.3126, 0.0165, 0.8386], ["Y", 0.7956, 0.8132, 0.865], ["Y", 0.1079, 0.9317, 0.822], ["Hf", 0.994, 0.1621, 0.8697], ["O", 0.6758, 0.8626, 0.9577], ["O", 0.7666, 0.653, 0.7731], ["O", 0.7873, 0.4388, 0.8509], ["O", 0.4113, 0.5181, 0.7218], ["O", 0.8838, 0.5025, 0.7277], ["O", 0.8438, 0.0207, 0.7255], ["O", 0.8183, 0.6137, 0.6663], ["O", 0.6092, 0.367, 0.7931], ["Hf", 0.3817, 0.8681, 0.7557], ["O", 0.6507, 0.6219, 0.8357], ["Y", 0.6705, 0.031, 0.8075], ["O", 0.1728, 0.3354, 0.959], ["O", 0.8501, 0.2007, 0.958], ["O", 0.3219, 0.9949, 0.7312], ["Y", 0.5049, 0.6847, 0.9295], ["Hf", 0.5138, 0.6879, 0.6933], ["O", 0.4486, 0.5162, 0.786], ["Hf", 0.6865, 0.0328, 0.6972], ["O", 0.5121, 0.0757, 0.7787], ["O", 0.0029, 0.4881, 0.668], ["O", 0.4509, 0.9637, 0.9598], ["O", 0.4893, 0.3346, 0.91], ["O", 0.1936, 0.3525, 0.669], ["O", 0.0302, 0.5351, 0.9627], ["Hf", 0.8391, 0.0267, 0.94], ["Y", 0.4874, 0.1382, 0.9324], ["Hf", 0.1819, 0.0338, 0.7531], ["Hf", 0.2869, 0.3645, 0.8131], ["O", 0.301, 0.1493, 0.6663], ["O", 0.694, 0.1979, 0.7154], ["O", 0.8185, 0.1912, 0.7764], ["O", 0.8431, 0.1585, 0.668], ["O", 0.3515, 0.6645, 0.9616], ["O", 0.6578, 0.6343, 0.9015], ["O", 0.7039, 0.8569, 0.7865], ["Y", 0.3581, 0.0041, 0.6843], ["O", 0.3793, 0.5525, 0.8387], ["O", 0.0858, 0.5514, 0.9072], ["Hf", 0.9875, 0.2023, 0.7601], ["O", 0.1327, 0.3293, 0.7867], ["O", 0.1665, 0.8297, 0.6678], ["O", 0.9268, 0.7266, 0.8356], ["Hf", 0.1167, 0.9629, 0.9253], ["O", 0.3895, 0.7529, 0.9007], ["Hf", 0.5351, 0.7062, 0.8125], ["Y", 0.7897, 0.4047, 0.6869], ["O", 0.9813, 0.0038, 0.8464], ["O", 0.6638, 0.8489, 0.6696], ["O", 0.1429, 0.1534, 0.9066], ["O", 0.5129, 0.8706, 0.7223], ["Y", 0.2401, 0.7452, 0.9375], ["O", 0.8084, 0.4543, 0.9093], ["O", 0.9964, 0.8437, 0.7346], ["Y", 0.2368, 0.5567, 0.8731], ["O", 0.1931, 0.1714, 0.7233], ["O", 0.1356, 0.8489, 0.9594], ["O", 0.9145, 0.2682, 0.897], ["O", 0.5891, 0.3074, 0.665], ["O", 0.9836, 0.816, 0.8981], ["Y", 0.7259, 0.3166, 0.7578], ["O", 0.9995, 0.0225, 0.7736], ["O", 0.6729, 0.7138, 0.7248], ["O", 0.798, 0.6414, 0.9602], ["Hf", 0.7448, 0.2469, 0.8676], ["O", 0.1549, 0.3264, 0.8509], ["Y", 0.1594, 0.5193, 0.7011], ["O", 0.1904, 0.7193, 0.8581], ["Hf", 0.8223, 0.8556, 0.7535], ["O", 0.3113, 0.1608, 0.9565], ["O", 0.5103, 0.5385, 0.6662], ["Hf", 0.4524, 0.1735, 0.8109], ["O", 0.1742, 0.8688, 0.7805], ["Hf", 0.5703, 0.5334, 0.7507], ["Y", 0.4996, 0.4674, 0.8702], ["O", 0.3418, 0.6663, 0.671], ["O", 0.5886, 0.1385, 0.837], ["Hf", 0.2981, 0.316, 0.9314], ["O", 0.4113, 0.3081, 0.8366], ["O", 0.8382, 0.9864, 0.8981], ["O", 0.0355, 0.3178, 0.7237], ["O", 0.4429, 0.8067, 0.7927], ["Hf", 0.6729, 0.4985, 0.9333], ["Y", 0.9717, 0.7959, 0.6866], ["Y", 0.9785, 0.6356, 0.8755], ["O", 0.98, 0.9713, 0.6656], ["Hf", 0.9269, 0.3964, 0.9316], ["O", 0.6153, 0.8531, 0.8445], ["Y", 0.0365, 0.1622, 0.6903], ["Y", 0.3977, 0.9239, 0.8693], ["O", 0.896, 0.5012, 0.7895], ["O", 0.5368, 0.0075, 0.6659], ["O", 0.216, 0.6879, 0.739], ["O", 0.5693, 0.3804, 0.7289], ["O", 0.5957, 0.1134, 0.895], ["O", 0.9869, 0.9976, 0.9576]]}, "structure_after_r2scan": {"lattice_angstrom": [[9.567, 5.524, 0.0], [-9.567, 5.524, 0.0], [0.0, 0.0, 44.808]], "sites_fractional": [["Ga", 0.9988, 0.4942, 0.6261], ["Ga", 0.1624, 0.8266, 0.6267], ["Ga", 0.9978, 0.996, 0.6244], ["Ga", 0.1757, 0.3365, 0.6266], ["Ga", 0.3343, 0.666, 0.6291], ["Ga", 0.3283, 0.1609, 0.6274], ["Ga", 0.5023, 0.5065, 0.6247], ["Ga", 0.6703, 0.8354, 0.6275], ["Ga", 0.5097, 0.001, 0.626], ["Ga", 0.6516, 0.3275, 0.6249], ["Ga", 0.8281, 0.6546, 0.6258], ["Ga", 0.8378, 0.167, 0.6261], ["N", 0.1674, 0.6634, 0.613], ["N", 0.3352, 0.9957, 0.6135], ["N", 0.1656, 0.1637, 0.6118], ["N", 0.3352, 0.505, 0.6116], ["N", 0.5005, 0.8302, 0.6128], ["N", 0.4886, 0.3321, 0.6108], ["N", 0.6708, 0.6702, 0.6116], ["N", 0.8322, 0.9986, 0.6113], ["N", 0.6706, 0.169, 0.6118], ["N", 0.8288, 0.4901, 0.6115], ["N", 0.997, 0.8263, 0.612], ["N", 0.0053, 0.3313, 0.612], ["Ga", 0.1675, 0.6662, 0.569], ["Ga", 0.3337, 0.9996, 0.5691], ["Ga", 0.1671, 0.167, 0.5684], ["Ga", 0.3332, 0.501, 0.5684], ["Ga", 0.4997, 0.8321, 0.569], ["Ga", 0.4978, 0.3331, 0.5679], ["Ga", 0.6676, 0.6679, 0.5682], ["Ga", 0.8326, 0.9996, 0.5681], ["Ga", 0.6677, 0.1672, 0.5683], ["Ga", 0.8329, 0.4986, 0.5682], ["Ga", 0.9995, 0.8321, 0.5684], ["Ga", 0.0009, 0.3329, 0.5686], ["N", 0.0, 0.5, 0.5539], ["N", 0.1667, 0.8333, 0.5539], ["N", 0.0, 0.0, 0.5539], ["N", 0.1667, 0.3333, 0.5539], ["N", 0.3333, 0.6667, 0.5539], ["N", 0.3333, 0.1667, 0.5539], ["N", 0.5, 0.5, 0.5539], ["N", 0.6667, 0.8333, 0.5539], ["N", 0.5, 0.0, 0.5539], ["N", 0.6667, 0.3333, 0.5539], ["N", 0.8333, 0.6667, 0.5539], ["N", 0.8333, 0.1667, 0.5539], ["Ga", 0.0, 0.5, 0.5102], ["Ga", 0.1667, 0.8333, 0.5102], ["Ga", 0.0, 0.0, 0.5102], ["Ga", 0.1667, 0.3333, 0.5102], ["Ga", 0.3333, 0.6667, 0.5102], ["Ga", 0.3333, 0.1667, 0.5102], ["Ga", 0.5, 0.5, 0.5102], ["Ga", 0.6667, 0.8333, 0.5102], ["Ga", 0.5, 0.0, 0.5102], ["Ga", 0.6667, 0.3333, 0.5102], ["Ga", 0.8333, 0.6667, 0.5102], ["Ga", 0.8333, 0.1667, 0.5102], ["N", 0.1667, 0.6667, 0.496], ["N", 0.3333, 1.0, 0.496], ["N", 0.1667, 0.1667, 0.496], ["N", 0.3333, 0.5, 0.496], ["N", 0.5, 0.8333, 0.496], ["N", 0.5, 0.3333, 0.496], ["N", 0.6667, 0.6667, 0.496], ["N", 0.8333, 1.0, 0.496], ["N", 0.6667, 0.1667, 0.496], ["N", 0.8333, 0.5, 0.496], ["N", 0.0, 0.8333, 0.496], ["N", 1.0, 0.3333, 0.496], ["Ga", 0.1667, 0.6667, 0.4523], ["Ga", 0.3333, 1.0, 0.4523], ["Ga", 0.1667, 0.1667, 0.4523], ["Ga", 0.3333, 0.5, 0.4523], ["Ga", 0.5, 0.8333, 0.4523], ["Ga", 0.5, 0.3333, 0.4523], ["Ga", 0.6667, 0.6667, 0.4523], ["Ga", 0.8333, 1.0, 0.4523], ["Ga", 0.6667, 0.1667, 0.4523], ["Ga", 0.8333, 0.5, 0.4523], ["Ga", 0.0, 0.8333, 0.4523], ["Ga", 1.0, 0.3333, 0.4523], ["N", 0.0, 0.5, 0.438], ["N", 0.1667, 0.8333, 0.438], ["N", 0.0, 0.0, 0.438], ["N", 0.1667, 0.3333, 0.438], ["N", 0.3333, 0.6667, 0.438], ["N", 0.3333, 0.1667, 0.438], ["N", 0.5, 0.5, 0.438], ["N", 0.6667, 0.8333, 0.438], ["N", 0.5, 0.0, 0.438], ["N", 0.6667, 0.3333, 0.438], ["N", 0.8333, 0.6667, 0.438], ["N", 0.8333, 0.1667, 0.438], ["Ga", 0.0, 0.5, 0.3943], ["Ga", 0.1667, 0.8333, 0.3943], ["Ga", 0.0, 0.0, 0.3943], ["Ga", 0.1667, 0.3333, 0.3943], ["Ga", 0.3333, 0.6667, 0.3943], ["Ga", 0.3333, 0.1667, 0.3943], ["Ga", 0.5, 0.5, 0.3943], ["Ga", 0.6667, 0.8333, 0.3943], ["Ga", 0.5, 0.0, 0.3943], ["Ga", 0.6667, 0.3333, 0.3943], ["Ga", 0.8333, 0.6667, 0.3943], ["Ga", 0.8333, 0.1667, 0.3943], ["N", 0.1667, 0.6667, 0.38], ["N", 0.3333, 1.0, 0.38], ["N", 0.1667, 0.1667, 0.38], ["N", 0.3333, 0.5, 0.38], ["N", 0.5, 0.8333, 0.38], ["N", 0.5, 0.3333, 0.38], ["N", 0.6667, 0.6667, 0.38], ["N", 0.8333, 1.0, 0.38], ["N", 0.6667, 0.1667, 0.38], ["N", 0.8333, 0.5, 0.38], ["N", 0.0, 0.8333, 0.38], ["N", 1.0, 0.3333, 0.38], ["H", 0.3333, 1.0, 0.3573], ["H", 0.1667, 0.1667, 0.3573], ["H", 0.3333, 0.5, 0.3573], ["H", 0.5, 0.8333, 0.3573], ["H", 0.6667, 0.6667, 0.3573], ["H", 0.6667, 0.1667, 0.3573], ["H", 0.8333, 0.5, 0.3573], ["H", 0.0, 0.8333, 0.3573], ["H", 1.0, 0.3333, 0.3573], ["Ga", 0.007, 0.5108, 0.0022], ["Ga", 0.1647, 0.8382, 0.0005], ["Ga", 0.0008, 0.0007, 0.9992], ["Ga", 0.1655, 0.3367, 0.9978], ["Ga", 0.3398, 0.6668, 0.0013], ["Ga", 0.3317, 0.167, 0.999], ["Ga", 0.5, 0.4993, 0.9988], ["Ga", 0.6696, 0.8402, 0.9992], ["Ga", 0.4941, 0.9937, 0.9999], ["Ga", 0.6658, 0.3323, 0.0013], ["Ga", 0.8309, 0.6648, 0.9996], ["Ga", 0.8353, 0.1749, 0.0011], ["N", 0.176, 0.677, 0.015], ["N", 0.3318, 0.0035, 0.0146], ["N", 0.1656, 0.1691, 0.0129], ["N", 0.333, 0.4965, 0.0141], ["N", 0.5045, 0.835, 0.0151], ["N", 0.4982, 0.3334, 0.0141], ["N", 0.6647, 0.6697, 0.0131], ["N", 0.8367, 0.0058, 0.0135], ["N", 0.6636, 0.1635, 0.0141], ["N", 0.8339, 0.5, 0.0149], ["N", 0.9956, 0.8333, 0.0141], ["N", 0.0035, 0.3393, 0.0145], ["Ga", 0.1687, 0.6688, 0.0583], ["Ga", 0.3333, 0.0008, 0.0578], ["Ga", 0.1668, 0.1674, 0.0571], ["Ga", 0.3332, 0.4989, 0.0576], ["Ga", 0.501, 0.8339, 0.0581], ["Ga", 0.4991, 0.3333, 0.0577], ["Ga", 0.6659, 0.667, 0.0572], ["Ga", 0.8338, 0.0004, 0.0576], ["Ga", 0.6658, 0.1658, 0.0578], ["Ga", 0.8333, 0.5001, 0.0582], ["Ga", 0.9992, 0.8333, 0.0578], ["Ga", 0.0013, 0.3342, 0.058], ["N", 0.0, 0.5, 0.0722], ["N", 0.1667, 0.8333, 0.0722], ["N", 0.0, 0.0, 0.0722], ["N", 0.1667, 0.3333, 0.0722], ["N", 0.3333, 0.6667, 0.0722], ["N", 0.3333, 0.1667, 0.0722], ["N", 0.5, 0.5, 0.0722], ["N", 0.6667, 0.8333, 0.0722], ["N", 0.5, 0.0, 0.0722], ["N", 0.6667, 0.3333, 0.0722], ["N", 0.8333, 0.6667, 0.0722], ["N", 0.8333, 0.1667, 0.0722], ["Ga", 0.0, 0.5, 0.1159], ["Ga", 0.1667, 0.8333, 0.1159], ["Ga", 0.0, 0.0, 0.1159], ["Ga", 0.1667, 0.3333, 0.1159], ["Ga", 0.3333, 0.6667, 0.1159], ["Ga", 0.3333, 0.1667, 0.1159], ["Ga", 0.5, 0.5, 0.1159], ["Ga", 0.6667, 0.8333, 0.1159], ["Ga", 0.5, 0.0, 0.1159], ["Ga", 0.6667, 0.3333, 0.1159], ["Ga", 0.8333, 0.6667, 0.1159], ["Ga", 0.8333, 0.1667, 0.1159], ["N", 0.1667, 0.6667, 0.1302], ["N", 0.3333, 1.0, 0.1302], ["N", 0.1667, 0.1667, 0.1302], ["N", 0.3333, 0.5, 0.1302], ["N", 0.5, 0.8333, 0.1302], ["N", 0.5, 0.3333, 0.1302], ["N", 0.6667, 0.6667, 0.1302], ["N", 0.8333, 1.0, 0.1302], ["N", 0.6667, 0.1667, 0.1302], ["N", 0.8333, 0.5, 0.1302], ["N", 0.0, 0.8333, 0.1302], ["N", 1.0, 0.3333, 0.1302], ["Ga", 0.1667, 0.6667, 0.1739], ["Ga", 0.3333, 1.0, 0.1739], ["Ga", 0.1667, 0.1667, 0.1739], ["Ga", 0.3333, 0.5, 0.1739], ["Ga", 0.5, 0.8333, 0.1739], ["Ga", 0.5, 0.3333, 0.1739], ["Ga", 0.6667, 0.6667, 0.1739], ["Ga", 0.8333, 1.0, 0.1739], ["Ga", 0.6667, 0.1667, 0.1739], ["Ga", 0.8333, 0.5, 0.1739], ["Ga", 0.0, 0.8333, 0.1739], ["Ga", 1.0, 0.3333, 0.1739], ["N", 0.0, 0.5, 0.1882], ["N", 0.1667, 0.8333, 0.1882], ["N", 0.0, 0.0, 0.1882], ["N", 0.1667, 0.3333, 0.1882], ["N", 0.3333, 0.6667, 0.1882], ["N", 0.3333, 0.1667, 0.1882], ["N", 0.5, 0.5, 0.1882], ["N", 0.6667, 0.8333, 0.1882], ["N", 0.5, 0.0, 0.1882], ["N", 0.6667, 0.3333, 0.1882], ["N", 0.8333, 0.6667, 0.1882], ["N", 0.8333, 0.1667, 0.1882], ["Ga", 0.0, 0.5, 0.2318], ["Ga", 0.1667, 0.8333, 0.2318], ["Ga", 0.0, 0.0, 0.2318], ["Ga", 0.1667, 0.3333, 0.2318], ["Ga", 0.3333, 0.6667, 0.2318], ["Ga", 0.3333, 0.1667, 0.2318], ["Ga", 0.5, 0.5, 0.2318], ["Ga", 0.6667, 0.8333, 0.2318], ["Ga", 0.5, 0.0, 0.2318], ["Ga", 0.6667, 0.3333, 0.2318], ["Ga", 0.8333, 0.6667, 0.2318], ["Ga", 0.8333, 0.1667, 0.2318], ["N", 0.1667, 0.6667, 0.2461], ["N", 0.3333, 1.0, 0.2461], ["N", 0.1667, 0.1667, 0.2461], ["N", 0.3333, 0.5, 0.2461], ["N", 0.5, 0.8333, 0.2461], ["N", 0.5, 0.3333, 0.2461], ["N", 0.6667, 0.6667, 0.2461], ["N", 0.8333, 1.0, 0.2461], ["N", 0.6667, 0.1667, 0.2461], ["N", 0.8333, 0.5, 0.2461], ["N", 0.0, 0.8333, 0.2461], ["N", 1.0, 0.3333, 0.2461], ["H", 0.3333, 1.0, 0.2689], ["H", 0.1667, 0.1667, 0.2689], ["H", 0.3333, 0.5, 0.2689], ["H", 0.5, 0.8333, 0.2689], ["H", 0.6667, 0.6667, 0.2689], ["H", 0.6667, 0.1667, 0.2689], ["H", 0.8333, 0.5, 0.2689], ["H", 0.0, 0.8333, 0.2689], ["H", 1.0, 0.3333, 0.2689], ["O", 0.3038, 0.9611, 0.9092], ["Y", 0.4316, 0.347, 0.6907], ["O", 0.497, 0.4843, 0.9566], ["O", 0.8711, 0.161, 0.8472], ["O", 0.3691, 0.4833, 0.9023], ["O", 0.319, 0.1814, 0.7894], ["O", 0.6457, 0.3168, 0.9605], ["Y", 0.0317, 0.6837, 0.7595], ["Hf", 0.7862, 0.536, 0.8148], ["O", 0.3591, 0.0251, 0.8402], ["Y", 0.8331, 0.7954, 0.8682], ["Y", 0.1468, 0.8855, 0.8319], ["Hf", 0.0304, 0.1494, 0.8693], ["O", 0.6911, 0.871, 0.9567], ["O", 0.7951, 0.6617, 0.7735], ["O", 0.8084, 0.4307, 0.8531], ["O", 0.4404, 0.5207, 0.7222], ["O", 0.9319, 0.5181, 0.7267], ["O", 0.8541, 0.0243, 0.7252], ["O", 0.8227, 0.6232, 0.6665], ["O", 0.6489, 0.357, 0.7917], ["Hf", 0.4018, 0.8705, 0.7563], ["O", 0.6754, 0.6341, 0.8364], ["Y", 0.716, 0.0484, 0.8094], ["O", 0.1649, 0.3425, 0.9553], ["O", 0.8577, 0.1986, 0.9594], ["O", 0.3408, 0.0146, 0.7346], ["Y", 0.5292, 0.6813, 0.9303], ["Hf", 0.5175, 0.6886, 0.6936], ["O", 0.4868, 0.5152, 0.7861], ["Hf", 0.6977, 0.0392, 0.6972], ["O", 0.5338, 0.0512, 0.7827], ["O", 0.9912, 0.478, 0.6668], ["O", 0.4546, 0.9603, 0.9602], ["O", 0.5008, 0.3299, 0.9104], ["O", 0.2114, 0.3451, 0.6672], ["O", 0.0461, 0.5402, 0.9624], ["Hf", 0.8531, 0.0341, 0.9365], ["Y", 0.4955, 0.1345, 0.9321], ["Hf", 0.1967, 0.0413, 0.7571], ["Hf", 0.3202, 0.3574, 0.8114], ["O", 0.3171, 0.1391, 0.6689], ["O", 0.7166, 0.2082, 0.7158], ["O", 0.86, 0.2032, 0.7772], ["O", 0.8493, 0.1546, 0.6672], ["O", 0.3709, 0.6674, 0.961], ["O", 0.6809, 0.6203, 0.902], ["O", 0.7147, 0.861, 0.7881], ["Y", 0.3467, 0.9735, 0.688], ["O", 0.4016, 0.5449, 0.8382], ["O", 0.12, 0.5393, 0.9053], ["Hf", 0.0341, 0.2207, 0.7592], ["O", 0.1766, 0.3514, 0.7853], ["O", 0.1501, 0.8196, 0.6687], ["O", 0.9394, 0.7019, 0.8403], ["Hf", 0.1326, 0.9607, 0.926], ["O", 0.4197, 0.7594, 0.9006], ["Hf", 0.5422, 0.7048, 0.8105], ["Y", 0.7878, 0.4178, 0.6887], ["O", 0.0217, 0.9857, 0.8494], ["O", 0.667, 0.8475, 0.6693], ["O", 0.1627, 0.1519, 0.9066], ["O", 0.5226, 0.8732, 0.7214], ["Y", 0.2713, 0.7607, 0.9367], ["O", 0.8364, 0.423, 0.9129], ["O", 0.0136, 0.858, 0.7359], ["Y", 0.2779, 0.5809, 0.871], ["O", 0.1772, 0.1737, 0.7292], ["O", 0.1485, 0.8475, 0.9595], ["O", 0.9396, 0.2308, 0.9024], ["O", 0.5993, 0.3234, 0.6641], ["O", 0.0047, 0.7999, 0.9001], ["Y", 0.7832, 0.3331, 0.7578], ["O", 0.0125, 0.0327, 0.7759], ["O", 0.6988, 0.7279, 0.7242], ["O", 0.8032, 0.631, 0.9599], ["Hf", 0.7767, 0.2454, 0.8716], ["O", 0.1875, 0.3053, 0.8489], ["Y", 0.1405, 0.5386, 0.7025], ["O", 0.2045, 0.7311, 0.8579], ["Hf", 0.8414, 0.872, 0.7547], ["O", 0.3161, 0.1611, 0.9566], ["O", 0.5143, 0.5427, 0.6655], ["Hf", 0.4874, 0.1743, 0.8113], ["O", 0.1862, 0.8768, 0.7846], ["Hf", 0.6026, 0.5456, 0.7489], ["Y", 0.519, 0.4677, 0.8699], ["O", 0.3426, 0.6692, 0.6721], ["O", 0.6302, 0.1513, 0.8394], ["Hf", 0.3134, 0.3207, 0.9313], ["O", 0.4639, 0.3193, 0.8357], ["O", 0.8482, 0.9626, 0.8968], ["O", 0.0491, 0.3344, 0.7235], ["O", 0.4203, 0.7482, 0.7853], ["Hf", 0.6939, 0.481, 0.933], ["Y", 0.9606, 0.8073, 0.6881], ["Y", 0.9908, 0.611, 0.8791], ["O", 0.9924, 0.9855, 0.6653], ["Hf", 0.9885, 0.3874, 0.9339], ["O", 0.5714, 0.8557, 0.8404], ["Y", 0.0459, 0.1754, 0.6904], ["Y", 0.4565, 0.9378, 0.8681], ["O", 0.9268, 0.518, 0.7911], ["O", 0.5383, 0.014, 0.6673], ["O", 0.2253, 0.7196, 0.7351], ["O", 0.6177, 0.4059, 0.7252], ["O", 0.6232, 0.1082, 0.8977], ["O", 0.9952, 0.0014, 0.9565]]}, "definitions": "The barrier for holes is the channel's valence edge less the insulator's, and that for electrons is the insulator's conduction edge less the channel's. By our own rule, the glass's valence edge passes over one filled level for every 20 anions, which in oxides usually puts it 0.2 to 0.7 eV under the highest, and with nitrogen can put it further. Its conduction edge passes over up to as many empty levels that are spread over fewer than ten atoms.", "run_times": ["r²SCAN and HSE06 on the channel's crystal (4 atoms): 11 s on 16 vCPUs (Intel Xeon).", "melt, quench and vibrations of the glass with PET-MAD, 6 runs (99 atoms): 831 to 927 s each on 4 vCPUs (Intel Xeon).", "r²SCAN relaxation of the glass in the DFT code, 6 runs (99 atoms): 112 to 301 s each on 16 vCPUs (AMD EPYC, Intel Xeon).", "levels of the glass in the DFT code, once with HSE06 and twice with dielectric-dependent PBE0, 6 runs (99 atoms): 342 to 863 s each on 16 vCPUs (AMD EPYC, Intel Xeon).", "melt and quench of the insulator on the channel with PET-MAD, 10 runs (276 atoms): 702 to 2,111 s each on 16 vCPUs (AMD EPYC, Intel Xeon).", "r²SCAN relaxation of the stack in the DFT code, 10 runs (366 atoms): 474 to 1,576 s each on 16 vCPUs (AMD EPYC, Intel Xeon)."]}